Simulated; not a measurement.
{"series": "dissociative adsorption, as the site changes (reaction: N₂H₄(g) → NH₂* + NH₂*; crystal: InN; face: (10-10); cover of the other sites: none)", "what_changes": "the site", "about": "These values are gathered from the members' own records, and the series may have further members that aren't given here. A pair of members is compared in the methods that have both. The methods disagree on it if two put it in opposite orders, each by more than any stated margin, and it's otherwise too close to tell if one is within that margin. Signs are counted likewise. A percentage is null where the mean size is within the margin. Agreement between methods doesn't show that they're right.", "quantities": [{"quantity": "the barrier from the lowest earlier minimum on the surface to the saddle, in eV", "methods_and_checks": ["Plane-wave PAW DFT on slabs in the DFT code, with no zero-point terms. A learned potential proposed the structures, r²SCAN+rVV10 converged them, and any other method is a single point on those. This sort of step missed our check against measurements. Against 3 measured activation energies of hydrides' and HCl's sticking on Si(001) and Ge(001), with zero-point terms added and the lowest of our mechanisms for each, r²SCAN+rVV10 was off by 0.33 eV on average (98% of their mean size), and too low in each. On the same structures the error was 0.26 eV (77%) in HSE06-D3(BJ), 0.21 eV (62%) in rev-vdW-DF2, 0.19 eV (57%) in RPBE. An apparent activation energy of sticking is only a rough measure of the saddle's energy from the gas. RPBE has no dispersion term, so can put a state that dispersion binds, as it does a large adsorbed molecule, far too high. The methods' agreement is therefore also counted without it."], "members": [{"member": "at two bonded surface atoms (bare In and bare N)", "note": "In its lowest product a fragment is also bonded to a further atom of the surface, and other members may have missed such a form.", "r²SCAN+rVV10": 1.88, "HSE06-D3(BJ)": 2.28, "rev-vdW-DF2": 1.8, "RPBE": 1.75}, {"member": "at two top atoms that face each other across a trough (bare In and bare N)", "note": "Its own record lists a doubt.", "r²SCAN+rVV10": 2.0, "HSE06-D3(BJ)": 2.33, "rev-vdW-DF2": 1.89, "RPBE": 1.79}], "agreement": {"margin": 0.03, "all methods but RPBE": {"on_each_member's_sign": {"agree": 2, "disagree": 0}, "on_each_pair's_order": {"agree": 1, "disagree": 0}}, "all methods": {"on_each_member's_sign": {"agree": 2, "disagree": 0}, "on_each_pair's_order": {"agree": 1, "disagree": 0}}, "HSE06-D3(BJ) against r²SCAN+rVV10": {"on_each_member's_sign": {"agree": 2, "disagree": 0}, "on_each_pair's_order": {"agree": 1, "disagree": 0}, "mean_difference": 0.365, "mean_absolute_difference_as_percent_of_the_mean_size": 18.8, "mean_absolute_difference_in_changes_between_members_as_percent_of_their_mean_size": 58.3}, "rev-vdW-DF2 against r²SCAN+rVV10": {"on_each_member's_sign": {"agree": 2, "disagree": 0}, "on_each_pair's_order": {"agree": 1, "disagree": 0}, "mean_difference": -0.095, "mean_absolute_difference_as_percent_of_the_mean_size": 4.9, "mean_absolute_difference_in_changes_between_members_as_percent_of_their_mean_size": 25.0}, "RPBE against r²SCAN+rVV10": {"on_each_member's_sign": {"agree": 2, "disagree": 0}, "on_each_pair's_order": {"agree": 1, "disagree": 0}, "mean_difference": -0.17, "mean_absolute_difference_as_percent_of_the_mean_size": 8.8, "mean_absolute_difference_in_changes_between_members_as_percent_of_their_mean_size": 66.7}}}, {"quantity": "the largest rise on the whole way from the reactants to the products, any desorption included, in eV", "methods_and_checks": ["Plane-wave PAW DFT on slabs in the DFT code, with no zero-point terms. A learned potential proposed the structures, r²SCAN+rVV10 converged them, and any other method is a single point on those. This sort of step missed our check against measurements. Against 3 measured activation energies of hydrides' and HCl's sticking on Si(001) and Ge(001), with zero-point terms added and the lowest of our mechanisms for each, r²SCAN+rVV10 was off by 0.33 eV on average (98% of their mean size), and too low in each. On the same structures the error was 0.26 eV (77%) in HSE06-D3(BJ), 0.21 eV (62%) in rev-vdW-DF2, 0.19 eV (57%) in RPBE. An apparent activation energy of sticking is only a rough measure of the saddle's energy from the gas. RPBE has no dispersion term, so can put a state that dispersion binds, as it does a large adsorbed molecule, far too high. The methods' agreement is therefore also counted without it."], "members": [{"member": "at two bonded surface atoms (bare In and bare N)", "note": "In its lowest product a fragment is also bonded to a further atom of the surface, and other members may have missed such a form.", "r²SCAN+rVV10": 1.88, "HSE06-D3(BJ)": 2.28, "rev-vdW-DF2": 1.8, "RPBE": 1.75}, {"member": "at two top atoms that face each other across a trough (bare In and bare N)", "note": "Its own record lists a doubt.", "r²SCAN+rVV10": 2.0, "HSE06-D3(BJ)": 2.33, "rev-vdW-DF2": 1.89, "RPBE": 1.79}], "agreement": {"margin": 0.03, "all methods but RPBE": {"on_each_member's_sign": {"agree": 2, "disagree": 0}, "on_each_pair's_order": {"agree": 1, "disagree": 0}}, "all methods": {"on_each_member's_sign": {"agree": 2, "disagree": 0}, "on_each_pair's_order": {"agree": 1, "disagree": 0}}, "HSE06-D3(BJ) against r²SCAN+rVV10": {"on_each_member's_sign": {"agree": 2, "disagree": 0}, "on_each_pair's_order": {"agree": 1, "disagree": 0}, "mean_difference": 0.365, "mean_absolute_difference_as_percent_of_the_mean_size": 18.8, "mean_absolute_difference_in_changes_between_members_as_percent_of_their_mean_size": 58.3}, "rev-vdW-DF2 against r²SCAN+rVV10": {"on_each_member's_sign": {"agree": 2, "disagree": 0}, "on_each_pair's_order": {"agree": 1, "disagree": 0}, "mean_difference": -0.095, "mean_absolute_difference_as_percent_of_the_mean_size": 4.9, "mean_absolute_difference_in_changes_between_members_as_percent_of_their_mean_size": 25.0}, "RPBE against r²SCAN+rVV10": {"on_each_member's_sign": {"agree": 2, "disagree": 0}, "on_each_pair's_order": {"agree": 1, "disagree": 0}, "mean_difference": -0.17, "mean_absolute_difference_as_percent_of_the_mean_size": 8.8, "mean_absolute_difference_in_changes_between_members_as_percent_of_their_mean_size": 66.7}}}, {"quantity": "the saddle's energy from the gas, in eV", "methods_and_checks": ["Plane-wave PAW DFT on slabs in the DFT code, with no zero-point terms. A learned potential proposed the structures, r²SCAN+rVV10 converged them, and any other method is a single point on those. This sort of step missed our check against measurements. Against 3 measured activation energies of hydrides' and HCl's sticking on Si(001) and Ge(001), with zero-point terms added and the lowest of our mechanisms for each, r²SCAN+rVV10 was off by 0.33 eV on average (98% of their mean size), and too low in each. On the same structures the error was 0.26 eV (77%) in HSE06-D3(BJ), 0.21 eV (62%) in rev-vdW-DF2, 0.19 eV (57%) in RPBE. An apparent activation energy of sticking is only a rough measure of the saddle's energy from the gas. RPBE has no dispersion term, so can put a state that dispersion binds, as it does a large adsorbed molecule, far too high. The methods' agreement is therefore also counted without it."], "members": [{"member": "at two bonded surface atoms (bare In and bare N)", "note": "In its lowest product a fragment is also bonded to a further atom of the surface, and other members may have missed such a form.", "r²SCAN+rVV10": -0.04, "HSE06-D3(BJ)": 0.46, "rev-vdW-DF2": 0.06, "RPBE": 0.72}, {"member": "at two top atoms that face each other across a trough (bare In and bare N)", "note": "Its own record lists a doubt.", "r²SCAN+rVV10": 0.08, "HSE06-D3(BJ)": 0.52, "rev-vdW-DF2": 0.15, "RPBE": 0.76}], "agreement": {"margin": 0.03, "all methods but RPBE": {"on_each_member's_sign": {"agree": 1, "disagree": 1}, "on_each_pair's_order": {"agree": 1, "disagree": 0}}, "all methods": {"on_each_member's_sign": {"agree": 1, "disagree": 1}, "on_each_pair's_order": {"agree": 1, "disagree": 0}}, "HSE06-D3(BJ) against r²SCAN+rVV10": {"on_each_member's_sign": {"agree": 1, "disagree": 1}, "on_each_pair's_order": {"agree": 1, "disagree": 0}, "mean_difference": 0.47, "mean_absolute_difference_as_percent_of_the_mean_size": 783.3, "mean_absolute_difference_in_changes_between_members_as_percent_of_their_mean_size": 50.0}, "rev-vdW-DF2 against r²SCAN+rVV10": {"on_each_member's_sign": {"agree": 1, "disagree": 1}, "on_each_pair's_order": {"agree": 1, "disagree": 0}, "mean_difference": 0.085, "mean_absolute_difference_as_percent_of_the_mean_size": 141.7, "mean_absolute_difference_in_changes_between_members_as_percent_of_their_mean_size": 25.0}, "RPBE against r²SCAN+rVV10": {"on_each_member's_sign": {"agree": 1, "disagree": 1}, "on_each_pair's_order": {"agree": 1, "disagree": 0}, "mean_difference": 0.72, "mean_absolute_difference_as_percent_of_the_mean_size": 1200.0, "mean_absolute_difference_in_changes_between_members_as_percent_of_their_mean_size": 66.7}}}, {"quantity": "the adsorption energy, in eV", "methods_and_checks": ["Plane-wave PAW DFT on slabs in the DFT code, with no zero-point terms. A learned potential proposed the structures, r²SCAN+rVV10 converged them, and any other method is a single point on those. This sort of step missed our check against measurements. Against 3 measured activation energies of hydrides' and HCl's sticking on Si(001) and Ge(001), with zero-point terms added and the lowest of our mechanisms for each, r²SCAN+rVV10 was off by 0.33 eV on average (98% of their mean size), and too low in each. On the same structures the error was 0.26 eV (77%) in HSE06-D3(BJ), 0.21 eV (62%) in rev-vdW-DF2, 0.19 eV (57%) in RPBE. An apparent activation energy of sticking is only a rough measure of the saddle's energy from the gas. RPBE has no dispersion term, so can put a state that dispersion binds, as it does a large adsorbed molecule, far too high. The methods' agreement is therefore also counted without it."], "members": [{"member": "at two bonded surface atoms (bare In and bare N)", "note": "In its lowest product a fragment is also bonded to a further atom of the surface, and other members may have missed such a form.", "r²SCAN+rVV10": -1.92, "HSE06-D3(BJ)": -1.81, "rev-vdW-DF2": -1.74, "RPBE": -1.03}, {"member": "at two top atoms that face each other across a trough (bare In and bare N)", "note": "Its own record lists a doubt.", "r²SCAN+rVV10": -1.92, "HSE06-D3(BJ)": -1.81, "rev-vdW-DF2": -1.74, "RPBE": -1.03}], "agreement": {"margin": 0.03, "all methods but RPBE": {"on_each_member's_sign": {"agree": 2, "disagree": 0}, "on_each_pair's_order": {"agree": 0, "disagree": 0, "too_close_to_tell": 1}}, "all methods": {"on_each_member's_sign": {"agree": 2, "disagree": 0}, "on_each_pair's_order": {"agree": 0, "disagree": 0, "too_close_to_tell": 1}}, "HSE06-D3(BJ) against r²SCAN+rVV10": {"on_each_member's_sign": {"agree": 2, "disagree": 0}, "on_each_pair's_order": {"agree": 0, "disagree": 0, "too_close_to_tell": 1}, "mean_difference": 0.11, "mean_absolute_difference_as_percent_of_the_mean_size": 5.7, "mean_absolute_difference_in_changes_between_members_as_percent_of_their_mean_size": null}, "rev-vdW-DF2 against r²SCAN+rVV10": {"on_each_member's_sign": {"agree": 2, "disagree": 0}, "on_each_pair's_order": {"agree": 0, "disagree": 0, "too_close_to_tell": 1}, "mean_difference": 0.18, "mean_absolute_difference_as_percent_of_the_mean_size": 9.4, "mean_absolute_difference_in_changes_between_members_as_percent_of_their_mean_size": null}, "RPBE against r²SCAN+rVV10": {"on_each_member's_sign": {"agree": 2, "disagree": 0}, "on_each_pair's_order": {"agree": 0, "disagree": 0, "too_close_to_tell": 1}, "mean_difference": 0.89, "mean_absolute_difference_as_percent_of_the_mean_size": 46.4, "mean_absolute_difference_in_changes_between_members_as_percent_of_their_mean_size": null}}}, {"quantity": "the reaction energy, in eV", "methods_and_checks": ["Plane-wave PAW DFT on slabs in the DFT code, with no zero-point terms. A learned potential proposed the structures, r²SCAN+rVV10 converged them, and any other method is a single point on those. This sort of step missed our check against measurements. Against 3 measured activation energies of hydrides' and HCl's sticking on Si(001) and Ge(001), with zero-point terms added and the lowest of our mechanisms for each, r²SCAN+rVV10 was off by 0.33 eV on average (98% of their mean size), and too low in each. On the same structures the error was 0.26 eV (77%) in HSE06-D3(BJ), 0.21 eV (62%) in rev-vdW-DF2, 0.19 eV (57%) in RPBE. An apparent activation energy of sticking is only a rough measure of the saddle's energy from the gas. RPBE has no dispersion term, so can put a state that dispersion binds, as it does a large adsorbed molecule, far too high. The methods' agreement is therefore also counted without it."], "members": [{"member": "at two bonded surface atoms (bare In and bare N)", "note": "In its lowest product a fragment is also bonded to a further atom of the surface, and other members may have missed such a form.", "r²SCAN+rVV10": -2.52, "HSE06-D3(BJ)": -2.35, "rev-vdW-DF2": -2.32, "RPBE": -1.71}, {"member": "at two top atoms that face each other across a trough (bare In and bare N)", "note": "Its own record lists a doubt.", "r²SCAN+rVV10": -2.0, "HSE06-D3(BJ)": -1.8, "rev-vdW-DF2": -1.82, "RPBE": -1.2}], "agreement": {"margin": 0.03, "all methods but RPBE": {"on_each_member's_sign": {"agree": 2, "disagree": 0}, "on_each_pair's_order": {"agree": 1, "disagree": 0}}, "all methods": {"on_each_member's_sign": {"agree": 2, "disagree": 0}, "on_each_pair's_order": {"agree": 1, "disagree": 0}}, "HSE06-D3(BJ) against r²SCAN+rVV10": {"on_each_member's_sign": {"agree": 2, "disagree": 0}, "on_each_pair's_order": {"agree": 1, "disagree": 0}, "mean_difference": 0.185, "mean_absolute_difference_as_percent_of_the_mean_size": 8.2, "mean_absolute_difference_in_changes_between_members_as_percent_of_their_mean_size": 5.8}, "rev-vdW-DF2 against r²SCAN+rVV10": {"on_each_member's_sign": {"agree": 2, "disagree": 0}, "on_each_pair's_order": {"agree": 1, "disagree": 0}, "mean_difference": 0.19, "mean_absolute_difference_as_percent_of_the_mean_size": 8.4, "mean_absolute_difference_in_changes_between_members_as_percent_of_their_mean_size": 3.8}, "RPBE against r²SCAN+rVV10": {"on_each_member's_sign": {"agree": 2, "disagree": 0}, "on_each_pair's_order": {"agree": 1, "disagree": 0}, "mean_difference": 0.805, "mean_absolute_difference_as_percent_of_the_mean_size": 35.6, "mean_absolute_difference_in_changes_between_members_as_percent_of_their_mean_size": 1.9}}}]}